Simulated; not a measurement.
{"formula": "PdAu2Ga4", "space_group": "C2/m", "property": "electric field gradients and quadrupole couplings", "method": {"name": "r²SCAN", "program": "our DFT code", "known_error": "These runs use's own PAW data, which differ from the ground state's."}, "notes": ["The gradients are for atoms at rest. Vzz is the tensor's principal value of largest size. A coupling is the size of eQVzz/h, for the isotope's tabulated quadrupole moment Q (Stone, IAEA, INDC(NDS)-0833, 2021). A site's number counts its element's sites in the structure's order.", "Spin–orbit coupling is left out, which can move the gradients at and beside Au. In our tests it moved some heavy elements' by next to nothing, and Bi's in Bi₂Se₃ by over half."], "caution": "Some of these results are doubtful; see the notes after them.", "values": {"sites": {"Pd": {"Vzz_1e21_V_per_m2": -5.92, "asymmetry": 0.82, "isotope": "105Pd", "quadrupole_coupling_size_MHz": 94.4, "highest_NQR_line_MHz": 25.7}, "Au": {"Vzz_1e21_V_per_m2": -19.6, "asymmetry": 0.97, "Vzz_axis": "at 50° to its shortest bond (to Ga)", "isotope": "197Au", "quadrupole_coupling_size_MHz": 259, "highest_NQR_line_MHz": 148}, "Ga1": {"Vzz_1e21_V_per_m2": 8.63, "asymmetry": 0.94, "isotope": "69Ga", "quadrupole_coupling_size_MHz": 35.7, "highest_NQR_line_MHz": 20.3}, "Ga2": {"Vzz_1e21_V_per_m2": -7.44, "asymmetry": 0.96, "isotope": "69Ga", "quadrupole_coupling_size_MHz": 30.8, "highest_NQR_line_MHz": 17.6}}}, "structure": {"cell": {"a": 12.897, "b": 3.41, "c": 6.306, "beta": 116.71}, "sites": [["Pd", "2a", 0, 0, 0], ["Au", "4i", 0.2481, 0, 0.2938], ["Ga", "4i", 0.0865, 0, 0.4551], ["Ga", "4i", 0.3701, 0, 0.0659]], "relaxed_in": "r²SCAN", "starting_structure": "a calculated one from the Alexandria database"}, "ground_state": {"method": "r²SCAN", "program": "our DFT code", "energy_above_hull_meV_per_atom": 64, "magnetic_order": "none"}, "notes_on_the_results": {"notes": ["By Löwdin's projections in our DFT code, Au's d orbitals hold 9.56 electrons, and dxy + dx²−y² − (dxz + dyz)/2 − dz² is +0.04, with z along the axis of Vzz. These counts move charge from anions to cations, so they compare only between sites with like neighbours, and to about 0.03 electron. A positive imbalance makes Vzz more positive, but uneven p orbitals, which aren't counted, often outweigh it.", "The gradient at Pd is what is left of large parts that cancel. In our repeats of gradients over 0.3 × 10²¹ V/m² that passed our other checks, our DFT code's and VASP's sizes differed by over a quarter at 3 of 36 sites of Pd.", "The gradient at Au is less sure than the known error says. Those of linear gold(I) were 11 to 38% too small, and those of square-planar gold(III) up to 1.9 mm/s off, most of all where the measured one is near zero.", "At Pd, Ga1 and Ga2, a coarser mesh of k-points may change the gradient by up to a quarter, or by 0.04 × 10²¹ V/m² where it is small.", "Where the asymmetry is near 1, Vzz's sign and axis say little."]}, "run_times": {"this_property": ["Our DFT code, r²SCAN single point with electric field gradients (7 atoms, 3,600 k-points): 33 s on 16 vCPUs (Intel Xeon).", "Our DFT code, r²SCAN single point with electric field gradients on a coarser k-mesh as a check (7 atoms, 1,600 k-points): 75 s on 4 vCPUs (Intel Xeon).", "Our DFT code, r²SCAN single point (7 atoms, 768 k-points): 14 s on 16 vCPUs (AMD EPYC).", "Together these used 18 vCPU-minutes."]}}